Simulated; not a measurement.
{"formula": "Mg5Bi", "space_group": "R32", "property": "relaxed structure and formation energy", "method": {"name": "r²SCAN", "program": "our DFT code", "known_error": "On alloys and other crystals with few anions or none in our tests, it missed measured formation enthalpies by 0.05 eV per atom and volumes by 1.5% on average. Its competing phases and elements may have used any of our builds. Put on one zero, their energies agreed within 0.13 meV per atom in nine of ten, but about one magnetic run in fifty ended in another state."}, "notes": ["A learned potential took the relaxation's first steps, and DFT finished it. No distortion of lower symmetry was looked for, except any that an order of spins or orbitals brings, so the crystal may be unstable against one.", "The values with spin–orbit coupling rest on a further run, with no atom moved. All the others leave it out. In our tests on six compounds, our DFT code and VASP differed by 0.01 eV per atom on average in the coupling's effect on the formation energy.", "The hull is built from a list of measured and predicted phases of these elements, in the same method. Most of those were relaxed by a learned potential and then loosely by DFT, which in a few left the potential's cell as it was.", "Without spin–orbit coupling, which lowers free atoms of Tl, Pb, Bi and Po, the cohesive energy is too high.", "The states at the Fermi level are averaged over about 0.1 eV.", "A label such as Mg1 counts that element's sites, in the structure's order.", "The formation energy is relative to hcp Mg and rhombohedral Bi.", "The relaxed crystal is itself among the listed phases, one from the Materials Project."], "structure": {"cell": {"a": 5.575, "c": 15.932}, "sites": [["Mg", "6c", 0, 0, 0.1695], ["Mg", "9d", 0.6691, 0, 0], ["Bi", "3b", 0, 0, 0.5]], "relaxed_in": "r²SCAN", "before_relaxation": {"source": "a calculated one from the Alexandria database", "space_group": "R32", "cell": {"a": 5.607, "c": 16.136}, "sites": [["Mg", "6c", 0, 0, 0.1699], ["Mg", "9d", 0.6716, 0, 0], ["Bi", "3b", 0, 0, 0.5]]}}, "values": {"formation_energy_eV_per_atom": -0.018, "energy_above_hull_meV_per_atom": 117, "cohesive_energy_eV_per_atom": 1.82, "band_gap_eV": 0.0, "states_at_fermi_level_per_eV_per_atom": 0.5, "unenhanced_sommerfeld_coefficient_mJ_per_K2_per_mol_of_atoms": 1.18, "density_g_per_cm3": 3.84, "volume_Å3_per_atom": 23.83, "magnetic_order": "none", "formation_energy_with_spin_orbit_eV_per_atom": -0.004, "band_gap_with_spin_orbit_eV": 0.0, "states_at_fermi_level_with_spin_orbit_per_eV_per_atom": 0.52, "dimensions_of_bonding": 3, "is_polar": false, "nearest_neighbours_Å": {"Mg–Mg": 3.2, "Mg–Bi": 3.22}, "neighbours": {"Mg1": "9 Mg (3 at 3.21, 3 at 3.22 and 3 at 3.27 Å) and 3 Bi at 3.22 Å [anticuboctahedron]", "Mg2": "10 Mg at 3.20 to 3.27 Å and 2 Bi at 3.24 Å [anticuboctahedron]", "Bi": "12 Mg (6 at 3.22 and 6 at 3.24 Å) [anticuboctahedron]"}, "lowest_mixture_of_other_formulas": [{"formula": "Mg", "share_of_atoms": 0.583}, {"formula": "Mg3Bi2", "space_group": "Ia-3", "share_of_atoms": 0.417, "formation_energy_eV_per_atom": -0.324, "structure_is_from": "the Materials Project"}], "energy_above_that_mixture_meV_per_atom": 117}, "notes_on_the_results": {"notes": ["Another structure of this formula, one from Alexandria in space group Cmmm, lies 41 meV per atom below the crystal. That structure has a formation energy of −0.059 eV per atom and 23.6 Å³ per atom, and is listed with 6 atoms in its primitive cell. On its own mesh of k-points, that structure's gap is zero in r²SCAN.", "No moments survive from a start with parallel spins."]}, "run_times": {"relaxation_and_ground_state": ["The learned potential PET-MAD, first guess at the structure, which DFT may not use (6 atoms): 10 s on 4 vCPUs (AMD EPYC).", "Our DFT code, r²SCAN single point, 4 runs (6 atoms): from 7 s (245 k-points, light settings) to 19 s (245 k-points, spin-polarised, light settings) on 4 vCPUs (Intel Xeon), summing to 62 s.", "Our DFT code, r²SCAN relaxation (6 atoms, 320 k-points, 4 steps): 16 s on 4 vCPUs (Intel Xeon).", "Our DFT code, r²SCAN relaxation (6 atoms, 675 k-points, 5 steps): 15 s on 16 vCPUs (Intel Xeon).", "Our DFT code, r²SCAN single point with band energies (6 atoms, 7×7×7 k-mesh, bands at 189 k-points): 16 s on 4 vCPUs (Intel Xeon).", "Our DFT code, r²SCAN single point with density of states (6 atoms, 196 k-points, 1,568-point k-mesh for the density of states): 25 s on 4 vCPUs (Intel Xeon).", "Our DFT code, r²SCAN+SOC single point with density of states (6 atoms, 196 k-points, 1,568-point k-mesh for the density of states): 17 s on 16 vCPUs (Intel Xeon).", "Together these used 17 vCPU-minutes."]}}